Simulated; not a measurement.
{"formula": "Ba4AsI2Cl", "space_group": "P2/m", "property": "electric field gradients and quadrupole couplings", "method": {"name": "r²SCAN+rVV10", "program": "dft", "known_error": "In our tests on 74 crystals, 83 quadrupole couplings of various elements lay typically 10% from the measured ones, and within 25% four times in five, though small ones can be far off."}, "notes": ["The gradients are for atoms at rest. Vzz is the tensor's principal value of largest size. A coupling is the size of eQVzz/h, for the isotope's tabulated quadrupole moment Q (Stone, IAEA, INDC(NDS)-0833, 2021). A site's number counts its element's sites in the structure's order.", "Spin–orbit coupling is left out, which can move the gradients at and beside I. In our tests it moved some heavy elements' by next to nothing, and Bi's in Bi₂Se₃ by over half.", "At Ba1, Ba2, As, I1 and I2, a coarser mesh of k-points may change the gradient by up to a quarter, or by 0.04 × 10²¹ V/m² where it is small."], "caution": "Some of these results are doubtful; see the notes after them.", "structure": {"cell": {"a": 8.009, "b": 4.716, "c": 8.543, "beta": 108.82}, "sites": [["Ba", "2m", 0.254, 0, 0.7819], ["Ba", "2n", 0.2336, 0.5, 0.2145], ["As", "1a", 0, 0, 0], ["I", "1f", 0, 0.5, 0.5], ["I", "1g", 0.5, 0, 0.5], ["Cl", "1e", 0.5, 0.5, 0]], "relaxed_in": "r²SCAN+rVV10", "starting_structure": "a calculated one from the Alexandria database"}, "values": {"sites": {"Ba1": {"Vzz_1e21_V_per_m2": -8.49, "asymmetry": 0.01, "isotope": "137Ba", "quadrupole_coupling_size_MHz": 48.4, "highest_NQR_line_MHz": 24.2}, "Ba2": {"Vzz_1e21_V_per_m2": 8.43, "asymmetry": 0.41, "isotope": "137Ba", "quadrupole_coupling_size_MHz": 48.1, "highest_NQR_line_MHz": 24.7}, "As": {"Vzz_1e21_V_per_m2": -2.17, "asymmetry": 0.09, "isotope": "75As", "quadrupole_coupling_size_MHz": 16.3, "highest_NQR_line_MHz": 8.15}, "I1": {"Vzz_1e21_V_per_m2": 3.86, "asymmetry": 0.43, "isotope": "127I", "quadrupole_coupling_size_MHz": 64.2, "highest_NQR_line_MHz": 18.6}, "I2": {"Vzz_1e21_V_per_m2": -3.73, "asymmetry": 0.99, "isotope": "127I", "quadrupole_coupling_size_MHz": 62.0, "highest_NQR_line_MHz": 16.4}, "Cl": {"Vzz_1e21_V_per_m2": -0.89, "asymmetry": 0.45, "Vzz_axis": "at 21° to its shortest bond (to Ba)", "isotope": "35Cl", "quadrupole_coupling_size_MHz": 1.76, "highest_NQR_line_MHz": 0.907}}}, "ground_state": {"method": "r²SCAN+rVV10", "program": "dft", "energy_above_hull_meV_per_atom": 31, "magnetic_order": "none"}, "notes_on_the_results": {"notes": ["By Löwdin's projections, Cl's p orbital along the axis of Vzz holds 1.80 electrons, and the two across it 1.80 each on average. These counts move charge from anions to cations, so they compare only between sites with like neighbours, and to about 0.03 electron. In our tests an imbalance of under 0.2 electron followed the gradient poorly.", "Where the asymmetry is near 1, Vzz's sign and axis say little."]}, "run_times": {"this_property": ["r²SCAN+rVV10 single point with electric field gradients, 2 runs (8 atoms): 36 s (616 k-points) and 66 s (1,296 k-points) on 16 vCPUs (Intel Xeon).", "r²SCAN+rVV10 single point (8 atoms, 300 k-points): 28 s on 16 vCPUs (Intel Xeon).", "Together these used 35 vCPU-minutes."]}}